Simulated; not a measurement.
{"formula": "RbReO4", "space_group": "I4_1/a", "property": "dielectric response", "method": {"name": "r²SCAN perturbation theory, at 0 K", "program": "dft", "known_error": "In our tests against measurements, in r²SCAN, electronic permittivities under 5, in transition metals' compounds, were typically 10% off (4 crystals), and static ones under 20 were 4% off (85, mostly measured at room temperature)."}, "notes": ["The indices and the reflectance, at normal incidence, hold well below the gap and above the vibrations, and the polarisability is by Clausius and Mossotti's relation. A single permittivity is a mean over directions, and the single index and the reflectance follow from the mean electronic permittivity. The principal indices are listed lowest first, and the birefringence is their spread.", "Tensors have x along a and y in the plane of a and b, and a Born tensor is that of the atom at its site's listed position, with a row for each direction of the field.", "The listed frequencies are harmonic, at Γ and transverse, with each degenerate set given once. Stability away from Γ wasn't calculated.", "The values leave out spin–orbit coupling.", "The remaining notes are on the crystal's structure and ground state.", "The gap in r²SCAN is typically 20 to 30% too narrow, by our tests."], "structure": {"origin_choice": 2, "cell": {"a": 5.89, "c": 12.98}, "sites": [["Rb", "4a", 0, 0.25, 0.125], ["Re", "4b", 0, 0.25, 0.625], ["O", "16f", 0.1181, 0.0399, 0.7012]], "relaxed_in": "r²SCAN", "starting_structure": "a calculated one from the Materials Project"}, "values": {"static_permittivity": 4.84, "electronic_permittivity": 2.57, "ionic_permittivity": 2.27, "refractive_index": 1.6, "principal_refractive_indices": [1.594, 1.594, 1.62], "birefringence": 0.026, "reflectance_below_the_gap": 0.054, "electronic_polarisability_Å3_per_formula_unit": 9.23, "static_permittivity_tensor": [[5.06, 0, 0], [0, 5.06, 0], [0, 0, 4.41]], "electronic_permittivity_tensor": [[2.54, 0, 0], [0, 2.54, 0], [0, 0, 2.62]], "born_charges_e": [{"site": "Rb", "mean": 1.38, "tensor": [[1.41, -0.06, 0], [0.06, 1.41, 0], [0, 0, 1.33]]}, {"site": "Re", "mean": 3.33, "tensor": [[3.18, 0.11, 0], [-0.11, 3.18, 0], [0, 0, 3.62]]}, {"site": "O", "mean": -1.18, "tensor": [[-0.89, 0.5, -0.45], [0.53, -1.4, 0.66], [-0.42, 0.73, -1.24]]}], "infrared_active_frequencies_cm-1": [76, 94, 99, 308, 319, 361, 915, 924], "permittivity_that_each_adds": [1.0, 0.41, 0.4, 0.08, 0.11, 0.01, 0.1, 0.17], "other_optical_frequencies_cm-1": [45, 61, 76, 102, 116, 136, 137, 334, 343, 349, 353, 358, 915, 938, 998, 999], "highest_polar_longitudinal_frequency_cm-1": 970}, "ground_state": {"method": "r²SCAN", "program": "dft", "energy_above_hull_meV_per_atom": 0, "magnetic_order": "none"}, "notes_on_the_results": {"notes": ["Of the 2.27 that the ions add to the mean permittivity, 1.00 comes from the vibration at 76 cm⁻¹ (kinetic energy 56% O and 36% Rb), 0.41 from that at 94 cm⁻¹ (74% Rb and 20% Re) and 0.40 from that at 99 cm⁻¹ (50% O, 38% Rb and 12% Re). The polar vibrations' mean frequency, weighted by what each adds and taken over inverse squares, is 92 cm⁻¹.", "The lowest optical vibration's kinetic energy is 67% Re, 18% O and 15% Rb, and the highest one's 100% O.", "The structure's symmetry forbids piezoelectricity."]}, "run_times": {"this_property": ["r²SCAN DFPT Γ-point phonons, permittivity and Born charges with their ground state (12 atoms, 4×4×4 k-mesh, further k-points of its own for the field's response): 41 s on 4 vCPUs (AMD EPYC 9R45)."]}}